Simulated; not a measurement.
{"formula": "Bi3FeMo2O12", "space_group": "C2/c", "property": "relaxed structure and ground state", "method": {"name": "HSEsol", "program": "dft", "in_general": "The crystal is relaxed with density functional theory in a plane-wave PAW code, using HSEsol, a hybrid of PBEsol with a quarter of exact exchange at short range, with spin. DFT starts from a learned potential's guess (PET-MAD or PET-OMat) where that lies near the starting structure, and from the starting structure too where the guess goes far. A few collinear magnetic orders are tried wherever a moment survives, and the relaxation keeps the starting symmetry unless such an order lowers it. All this is at 0 K, for perfectly ordered crystals, without zero-point energy, spin–orbit coupling, a Hubbard U or long-range dispersion forces. Here r²SCAN relaxes each crystal first and searches its magnetic orders. HSEsol then relaxes it again on a coarser k-mesh, and its energy is corrected to the usual mesh by the change that r²SCAN shows between the two. In HSE06, where we tested it, that leaves an error of about 2 meV per atom in an insulator, and up to 20 in a metal. Where both functionals give a crystal no moments and a gap of over 0.15 eV, and r²SCAN shows that the coarser mesh displaces its structure, that is corrected in the same way.", "caveats": ["HSEsol keeps HSE06's screening length, which HSE06's authors chose partly by its agreement with 13 solids' measured band gaps, and this crystal may have been among them."]}, "caution": "Some of these results are doubtful; see the notes after them.", "structure": {"cell": {"a": 16.781, "b": 11.531, "c": 5.233, "beta": 107.47}, "sites": [["Bi", "4e", 0, 0.1534, 0.25], ["Bi", "8f", 0.1512, 0.3873, 0.4065], ["Fe", "4e", 0, 0.6201, 0.25], ["Mo", "8f", 0.1687, 0.128, 0.9247], ["O", "8f", 0.0495, 0.2954, 0.527], ["O", "8f", 0.0873, 0.4583, 0.0046], ["O", "8f", 0.0926, 0.0466, 0.697], ["O", "8f", 0.1152, 0.209, 0.1177], ["O", "8f", 0.2171, 0.213, 0.7409], ["O", "8f", 0.2468, 0.042, 0.1418]], "relaxed_in": "HSEsol", "starting_structure": "a calculated one from the Materials Project", "before_relaxation": {"space_group": "C2/c", "cell": {"a": 17.137, "b": 11.834, "c": 5.348, "beta": 107.61}, "sites": [["Bi", "4e", 0, 0.1559, 0.25], ["Bi", "8f", 0.1519, 0.3876, 0.41], ["Fe", "4e", 0, 0.6181, 0.25], ["Mo", "8f", 0.1681, 0.1284, 0.9244], ["O", "8f", 0.0498, 0.2967, 0.5293], ["O", "8f", 0.0879, 0.4585, 0.0076], ["O", "8f", 0.0904, 0.0475, 0.6969], ["O", "8f", 0.1158, 0.2095, 0.1231], ["O", "8f", 0.2167, 0.2124, 0.737], ["O", "8f", 0.247, 0.0416, 0.1417]]}}, "values": {"volume_Å3_per_atom": 13.42, "density_g_per_cm3": 7.33, "formation_energy_eV_per_atom": -1.673, "band_gap_eV": 3.54, "magnetic_order": "antiferromagnetic", "net_spin_moment_μB_per_formula_unit": 0.0, "largest_atomic_spin_moment_μB": 3.85}, "notes_on_the_results": {"notes": ["Relaxed Bi₃FeMo₂O₁₂: space group C2/c, 36 atoms in the primitive cell, 13.42 Å³ per atom, 7.33 g/cm³", "Neighbours: Bi1 has 8 O (4 at 2.18 to 2.33 and 4 at 2.69 to 2.84 Å). Bi2 has 8 O at 2.21 to 2.80 Å. Fe has 4 O at 1.89 Å [FeO₄ tetrahedron, angles 102 to 123°]. Mo has 4 O (2 at 1.74, 1 at 1.76 and 1 at 1.80 Å) [MoO₄ tetrahedron, angles 106 to 114°]. O1 and O2 have 1 Fe at 1.89 Å and 2 Bi at 2.18 to 2.25 Å. O3, O5 and O6 have 1 Mo at 1.74 to 1.76 Å and 2 Bi at 2.54 to 2.84 Å. O4 has 1 Mo at 1.80 Å and 2 Bi at 2.33 and 2.52 Å. The shortest Bi–Fe distance is 3.52 Å, Bi–Bi 3.62 Å, Bi–Mo 3.73 Å, Fe–Fe 3.81 Å, Mo–Mo 3.83 Å and Fe–Mo 3.97 Å.", "Formation energy: −1.673 eV per atom, from rhombohedral Bi (space group R-3m), ferromagnetic bcc Fe (space group Im-3m), bcc Mo (space group Im-3m) and O₂ molecules.", "Magnetism: undecided, since HSEsol can't rank its best parallel and opposed orders. The results here are for the one that is antiferromagnetic, with no net moment. Spins are opposed in half of the Fe–Fe pairs at 3.81 Å and in all at 5.23 Å. The spins form (1 1 −1) layers 1.2 to 3.5 Å apart, two up and two down. The moments within atomic spheres, whose radii are about 0.4 of each atom's shortest bond and so grow with it, are Fe ±3.85, O1 ±0.13, O2 ±0.13 μB. r²SCAN searched the magnetic orders from ten collinear starts, and its best with opposed spins was then relaxed in HSEsol, as were parallel spins. In HSEsol it lies 5.2 meV per Fe below them, give or take 72 on these k-meshes, which is too little to rank them. The order that can't be ranked against this one has a net moment. So that difference isn't given as the energy between orders. In r²SCAN itself, the best order with opposed spins lies 6.4 meV per Fe below parallel spins.", "r²SCAN had relaxed the crystal to 13.82 Å³ per atom.", "Band gap (HSEsol): 3.54 eV. Whether it is direct is left open, since the calculated cell, of 72 atoms, is nearly 6 copies of a smaller one, whose bands it folds together. Spin–orbit coupling, which is left out, may narrow this gap. In our tests on 266 insulators with bismuth, pooled over methods from PBE and r²SCAN to hybrids and G₀W₀, it took 0.45 eV off the gap in the median, and up to 1.7. On this structure r²SCAN's gap is 2.22 eV."], "on_the_method": {"caveats": ["Whether it is direct is left open, since the calculated cell, of 72 atoms, is nearly 6 copies of a smaller one, whose bands it folds together. Spin–orbit coupling, which is left out, may narrow this gap. In our tests on 266 insulators with bismuth, pooled over methods from PBE and r²SCAN to hybrids and G₀W₀, it took 0.45 eV off the gap in the median, and up to 1.7."]}}, "run_times": {"this_calculation": ["The learned potential PET-OMat, first guess at the structure, which DFT may not use (36 atoms): 9 s on 4 vCPUs (Intel Xeon).", "r²SCAN single point, 7 runs: from 9 s (36 atoms, 12 k-points, light settings) to 47 s (72 atoms, 6 k-points, spin-polarised, light settings) on 4 vCPUs, summing to 3.2 min.", "r²SCAN single point, 12 runs (spin-polarised): from 7 s (36 atoms, 16 k-points, light settings) to 2.1 min (72 atoms, 48 k-points) on 16 vCPUs, summing to 6.8 min.", "r²SCAN single point (72 atoms, 48 k-points, spin-polarised): 7 s on one H100 GPU.", "r²SCAN relaxation (36 atoms, 24 k-points, spin-polarised, 9 steps): 5 s on one H100 GPU.", "HSEsol single point, 2 runs (72 atoms, 2 k-points, spin-polarised): 8.2 to 15 min each on 32 vCPUs (Intel Xeon).", "HSEsol single point, 2 runs (36 atoms, 12 k-points, spin-polarised): 4.6 to 4.8 min each on 16 vCPUs (AMD EPYC).", "PBEsol+U single point (72 atoms, 8 k-points, spin-polarised): 18 s on 16 vCPUs (AMD EPYC).", "PBEsol+U single point (36 atoms, 9 k-points, spin-polarised): 11 s on 4 vCPUs (AMD EPYC).", "HSEsol relaxation (36 atoms, 12 k-points, spin-polarised, 8 steps): 24 min on 16 vCPUs (AMD EPYC).", "HSEsol relaxation (72 atoms, 2 k-points, spin-polarised, 8 steps): 1.7 h on 32 vCPUs (Intel Xeon).", "r²SCAN single point with band energies, 3 runs (72 atoms, 48 k-points, spin-polarised): from 2.4 min (bands at 45 k-points) to 3.1 min (bands at 37 k-points) on 16 vCPUs, summing to 8.4 min.", "HSEsol single point with band energies (72 atoms, 8 k-points, bands at 3 k-points, spin-polarised): 90 min on 32 vCPUs (Intel Xeon).", "Together these used 129 vCPU-hours and 12 s of an H100."]}}